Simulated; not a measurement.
{"formula": "ZrCo2GaAl4", "space_group": "I4/mmm", "property": "relaxed structure and formation energy", "method": {"name": "r²SCAN", "program": "dft", "known_error": "On magnetic metals in our tests, it missed measured formation enthalpies by 0.08 eV per atom and volumes by 2% on average. Its competing phases and elements may have used one too. Put on one zero, their energies agreed within 0.13 meV per atom in nine of ten, but about one magnetic run in fifty ended in another state."}, "notes": ["A learned potential took the relaxation's first steps, and DFT finished it. No distortion of lower symmetry was looked for, except any that an order of spins or orbitals brings, so the crystal may be unstable against one.", "The hull is built from a list of measured and predicted phases of these elements, in the same method. Most of those were relaxed by a learned potential and then loosely by DFT, which in a few left the potential's cell as it was.", "In our tests the cohesive energies of 22 transition metals missed by 0.4 eV per atom on average, and a compound carries its elements' errors in proportion.", "The states at the Fermi level are averaged over about 0.1 eV.", "Our list of phases has no other structure of this formula, so none was compared.", "r²SCAN puts the magnetic metals Cr, Fe and Co too low in energy beside many of their compounds, so one that has been made can seem unstable, most of all where that element is among its competing phases. In our tests, the formation energies of CoSb, Co₂P, Zr₂Co, HfCo₂, FeGe, FeSi and Cr₃Si lay about 0.1 to 0.2 eV per atom above measured ones, but those of Pt's alloys with Cr or Fe (CrPt₃, FePt, FePt₃ and Fe₃Pt) lay about as far below."], "caution": "Some of these results are doubtful; see the notes after them.", "values": {"formation_energy_eV_per_atom": -0.533, "energy_above_hull_meV_per_atom": 8, "cohesive_energy_eV_per_atom": 4.58, "band_gap_eV": 0.0, "states_at_fermi_level_per_eV_per_atom": 0.36, "unenhanced_sommerfeld_coefficient_mJ_per_K2_per_mol_of_atoms": 0.84, "density_g_per_cm3": 5.61, "volume_Å3_per_atom": 14.31, "magnetic_order": "ferromagnetic", "kind_of_order_is_decided_in_this_method": false, "net_moment_μB_per_formula_unit": 0.44, "dimensions_of_bonding": 3, "is_polar": false, "nearest_neighbours_Å": {"Co–Al": 2.37, "Zr–Ga": 2.79}, "neighbours": {"Zr": "4 Ga at 2.79 Å and 8 Al at 2.98 Å [cuboctahedron]", "Co": "8 Al (4 at 2.37 and 4 at 2.53 Å) and 4 Co at 2.80 Å [distorted cuboctahedron]", "Ga": "4 Zr at 2.79 Å and 8 Al at 2.98 Å [cuboctahedron]", "Al": "4 Co (2 at 2.37 and 2 at 2.53 Å), 5 Al (4 at 2.79 and 1 at 2.90 Å), 2 Zr at 2.98 Å and 2 Ga at 2.98 Å"}, "shortest_distances_of_other_pairs_Å": {"Zr–Co": 3.55, "Co–Ga": 3.82, "Zr–Zr": 3.94, "Ga–Ga": 3.94}, "lowest_mixture_of_other_formulas": [{"formula": "CoAl", "space_group": "Pm-3m", "share_of_atoms": 0.417, "formation_energy_eV_per_atom": -0.537, "structure_is_from": "the Materials Project"}, {"formula": "ZrCoAl5", "space_group": "P4/mmm", "share_of_atoms": 0.292, "formation_energy_eV_per_atom": -0.494, "structure_is_by_analogy": true}, {"formula": "ZrGa2Al", "space_group": "I4/mmm", "share_of_atoms": 0.167, "formation_energy_eV_per_atom": -0.557, "structure_is_from": "our own calculations"}, {"formula": "ZrGaAl", "space_group": "Pnma", "share_of_atoms": 0.125, "formation_energy_eV_per_atom": -0.64, "structure_is_by_analogy": true}], "energy_above_that_mixture_meV_per_atom": 8}, "structure": {"cell": {"a": 3.942, "c": 14.732}, "sites": [["Zr", "2a", 0, 0, 0], ["Co", "4e", 0, 0, 0.2407], ["Ga", "2b", 0, 0, 0.5], ["Al", "8g", 0, 0.5, 0.1515]], "relaxed_in": "r²SCAN", "before_relaxation": {"source": "a calculated one, made by putting other elements into a structure from the Materials Project or the Crystallography Open Database and relaxing it with the learned potential PET-OMat", "space_group": "I4/mmm", "cell": {"a": 3.984, "c": 14.694}, "sites": [["Zr", "2a", 0, 0, 0], ["Co", "4e", 0, 0, 0.2392], ["Ga", "2b", 0, 0, 0.5], ["Al", "8g", 0, 0.5, 0.1504]]}}, "notes_on_the_results": {"notes": ["The formation energy is relative to ω-Zr (lower in r²SCAN than its usual form), ferromagnetic fcc Co (lower in r²SCAN than its usual form), α-Ga and fcc Al.", "The magnetic order is undecided, since the lowest states are too close to rank with confidence. DFT often gives a metal weak moments that the real one lacks, so this one's may not be real."]}, "run_times": {"relaxation_and_ground_state": ["r²SCAN single point, 10 runs: from 10 s (8 atoms, 400 k-points, light settings) to 31 s (16 atoms, 196 k-points, spin-polarised, light settings) on 4 vCPUs (AMD EPYC), summing to 3.5 min.", "r²SCAN single point, 5 runs (16 atoms, spin-polarised): from 11 s (200 k-points, light settings) to 32 s (288 k-points, light settings) on 16 vCPUs (AMD EPYC), summing to 1.7 min.", "r²SCAN relaxation, 2 runs (spin-polarised): 11 s (8 atoms, 400 k-points, 6 steps) and 41 s (16 atoms, 392 k-points, 5 steps) on 16 vCPUs (AMD EPYC).", "r²SCAN single point with band energies (8 atoms, 784 k-points, bands at 172 k-points, spin-polarised): 14 s on 16 vCPUs (AMD EPYC).", "Together these used 59 vCPU-minutes."]}}